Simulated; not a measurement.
{"series": "CoCp(CO)2* → Co(CO)2* + (Cp)* (Cp is cyclopentadienyl, C5H5) on CoSi₂(111)", "what_changes": "the layer that covers the face", "about": "These values are gathered from the members' own records, and the series may have further members that aren't given here. A pair of members is compared in the methods that have both. The methods disagree on it if two put it in opposite orders, each by more than any stated margin, and it's otherwise too close to tell if one is within that margin. Signs are counted likewise. A percentage is null where the mean size is within the margin. Agreement between methods doesn't show that they're right.", "quantities": [{"quantity": "the top above the free molecule, in eV", "methods_and_checks": ["Plane-wave PAW DFT. rev-vdW-DF2 made the structures and vibrations, from starts that learned potentials proposed, and r²SCAN+rVV10, optB88-vdW and RPBE are single points on those structures. optB88-vdW is close kin to rev-vdW-DF2, so their agreement shows little. RPBE has no dispersion, so it binds large fragments too weakly, to the slab and to each other. A star marks what is adsorbed. Energies are electronic, with no zero-point energy unless they say so. PET-MAD ran with D3 dispersion. A covered cell keeps its whole layer, and no barrier to getting through that is counted. Against 15 barriers of small molecules on Ru, Rh, Ir and NiAl, derived from measurements (three are those of functionals that match molecular beams, one of them RPBE), the mean absolute error was 0.41 eV (46% of the mean size) in rev-vdW-DF2, 0.50 (55%) in r²SCAN+rVV10, 0.35 (39%) in optB88-vdW and 0.16 (18%) in RPBE. On average rev-vdW-DF2 put the 7 from the gas 0.56 eV (77%) too low, the 5 splittings on the surface 0.29 eV (31%) too low and the 3 recombinations 0.28 eV (22%) too high. In rev-vdW-DF2, 29 differences between them of over 0.2 eV (0.87 on average) were 58% off, and 86% had the right sign. So rev-vdW-DF2 missed our pass mark (0.2 eV and 25%, with differences under 50% off and 85% right in sign). RPBE met it. Trends between faces are barely tested. No measured case had a halogen, a precursor or a large ligand, or was on Mo or a silicide. That check is of clean faces. Among spectators only two values were checked, water's binding among O on Ru and CO's barrier to burning among O on Rh (with 0.44 of a layer, against the measured 0.5), and the mean absolute error was 0.18 eV (20% of the mean size) in rev-vdW-DF2, 0.33 (37%) in r²SCAN+rVV10, 0.18 (21%) in optB88-vdW and 0.27 (30%) in RPBE. These are too few for a pass."], "members": [{"member": "none", "rev-vdW-DF2": -0.64, "r²SCAN+rVV10": -0.79, "optB88-vdW": -0.6, "RPBE": 0.86}, {"member": "(Cp)*, 3 in the cell, or 2.0 a nm² (Cp is cyclopentadienyl, C5H5)", "note": "The reactants are still whole on both sides of this saddle, so it only changes how they're bound. Its own record lists doubts. ", "rev-vdW-DF2": 0.09, "r²SCAN+rVV10": 0.36, "optB88-vdW": -0.3, "RPBE": 1.62}, {"member": "(Cp)*, 5 in the cell, or 3.4 a nm² (Cp is cyclopentadienyl, C5H5)", "note": "The reactants are still whole on both sides of this saddle, so it only changes how they're bound. Its own record lists doubts. ", "rev-vdW-DF2": 1.31, "r²SCAN+rVV10": 1.35, "optB88-vdW": 0.95, "RPBE": 3.26}, {"member": "CH3*, 8 in the cell, or 5.4 a nm²", "note": "Its own record lists doubts.", "rev-vdW-DF2": -0.9, "r²SCAN+rVV10": -0.83, "optB88-vdW": -1.13, "RPBE": 1.01}, {"member": "Co*, 9 in the cell, or 6.1 a nm²", "note": "Its own record lists doubts.", "rev-vdW-DF2": -2.17, "r²SCAN+rVV10": -2.61, "optB88-vdW": -2.17, "RPBE": -0.58}, {"member": "H*, 12 in the cell, or 8.1 a nm²", "note": "The reactants are still whole on both sides of this saddle, so it only changes how they're bound. Its own record lists doubts. ", "r²SCAN+rVV10": -0.44, "optB88-vdW": -0.9, "RPBE": 0.91}, {"member": "Si*, 24 in the cell, or 16.1 a nm²", "note": "The reactants are still whole on both sides of this saddle, so it only changes how they're bound.", "rev-vdW-DF2": -0.5, "r²SCAN+rVV10": -0.63, "optB88-vdW": -0.6, "RPBE": 0.83}]}]}